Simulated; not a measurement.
{"formula": "MgNi4O8", "space_group": "R-3m", "property": "electronic permittivity and Born charges", "method": {"name": "HSE06 perturbation theory, with the ions held, on the structure from r²SCAN+U (U = 2.4 eV on Ni), in its magnetic order and averaged over that order's domains", "program": "dft", "known_error": "In our tests of HSE06 on 15 magnetic insulators, beside four in which it gave no value or didn't finish, the electronic permittivity was typically 6% from the measured one, and no crystal's mean error was much over 10%, except in two compounds of Eu, whose values were 20 and 51% too high."}, "notes": ["The indices and the reflectance, at normal incidence, hold well below the gap and above the vibrations, and the polarisability is by Clausius and Mossotti's relation. A single permittivity is a mean over directions, and the single index and the reflectance follow from the mean electronic permittivity. The principal indices are listed lowest first, and the birefringence is their spread.", "Tensors have x along a and y in the plane of a and b, and a Born tensor is that of the atom at its site's listed position, with a row for each direction of the field. An element's sites are numbered in the structure's order.", "The structure's stability wasn't tested in HSE06.", "The remaining notes are on the crystal's structure and ground state.", "In our tests on oxides of divalent Mn or Ni, the gap in r²SCAN with a U was mostly too narrow, by up to 1.8 eV.", "r²SCAN+U can choose the wrong magnetic order, or give one to a crystal that really has none."], "caution": "Some of these results are doubtful; see the notes after them.", "structure": {"cell": {"a": 5.65, "c": 14.648}, "sites": [["Mg", "3a", 0, 0, 0], ["Ni", "3b", 0, 0, 0.5], ["Ni", "9d", 0.5, 0, 0.5], ["O", "6c", 0, 0, 0.2312], ["O", "18h", 0.154, 0.846, 0.098]], "relaxed_in": "r²SCAN+U (U = 2.4 eV on Ni)", "starting_structure": "a calculated one from the Materials Project"}, "values": {"electronic_permittivity": 6.6, "refractive_index": 2.57, "principal_refractive_indices": [1.779, 2.885, 2.885], "birefringence": 1.106, "reflectance_below_the_gap": 0.193, "electronic_polarisability_Å3_per_formula_unit": 21.0, "electronic_permittivity_tensor": [[8.32, 0, 0], [0, 8.32, 0], [0, 0, 3.16]], "born_charges_e": [{"site": "Mg", "mean": 2.03, "tensor": [[1.34, 0, 0], [0, 1.34, 0], [0, 0, 3.39]]}, {"site": "Ni1", "mean": 1.93, "tensor": [[2.54, 0, 0], [0, 2.54, 0], [0, 0, 0.69]]}, {"site": "Ni2", "mean": 3.21, "tensor": [[2.79, 0, 0], [0, 6.14, -1.13], [0, -0.31, 0.7]]}, {"site": "O1", "mean": -1.86, "tensor": [[-2.63, 0, 0], [0, -2.63, 0], [0, 0, -0.3]]}, {"site": "O2", "mean": -1.65, "tensor": [[-1.48, -0.9, -0.12], [-0.9, -2.53, 0.07], [0.03, -0.02, -0.93]]}]}, "ground_state": {"method": "r²SCAN+U", "program": "dft", "energy_above_hull_meV_per_atom": 55, "magnetic_order": "antiferromagnetic"}, "notes_on_the_results": {"notes": ["Where the gap without exact exchange is narrow or closed, as it is here, HSE06's electronic permittivity can be far off."]}, "run_times": {"this_property": ["HSE06 single point (26 atoms, 36 k-points, spin-polarised): 1.8 min on 16 vCPUs (AMD EPYC).", "HSE06 DFPT permittivity and Born charges with their ground state (26 atoms, 36 k-points, spin-polarised): 63 min on 32 vCPUs (AMD EPYC).", "Together these used 34 vCPU-hours."]}}